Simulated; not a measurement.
{"formula": "Sr2EuRuO6", "space_group": "P2_1/c", "property": "Bader charges", "method": {"name": "r²SCAN, with Bader's analysis of the density", "program": "our DFT code", "known_error": "In our tests on over 100 crystals, our DFT code's and VASP's mean charges of an element differed by 0.01 e in the median, and by about 0.3 e at most, in perchlorates, where our DFT code's match a calculation with all the electrons."}, "notes": ["A Bader charge is not an oxidation state: in a salt it's usually smaller, and in an alloy it also counts how the atoms share the space.", "Our own script averages the atoms' charges, and gives any maximum of the density on a bond between two like atoms of a non-metal or metalloid to those atoms.", "The remaining notes are on the crystal's structure and ground state.", "r²SCAN puts Eu's filled 4f levels too high, which narrows the gap of a compound of divalent Eu or closes it, and its volume can be 5% too small. It also binds trivalent Eu too weakly, by about 0.6 eV for each Eu atom beyond its usual error, in our test against measurement.", "Beside the open 4f shell of trivalent Ce, Eu or Yb, the gap in r²SCAN usually opens at the 4f levels, and was 4 to 8 times too narrow in our tests on five oxides.", "r²SCAN can choose the wrong magnetic order, or give one to a crystal that really has none."], "caution": "The crystal's structure or ground state is in some doubt; see the notes after the results.", "structure": {"cell": {"a": 5.786, "b": 5.887, "c": 9.987, "beta": 124.62}, "sites": [["Sr", "4e", 0.2614, 0.0408, 0.7508], ["Eu", "2a", 0, 0, 0], ["Ru", "2d", 0.5, 0, 0.5], ["O", "4e", 0.191, 0.0223, 0.2695], ["O", "4e", 0.272, 0.6929, 0.0412], ["O", "4e", 0.3543, 0.2301, 0.0444]], "relaxed_in": "r²SCAN", "starting_structure": "a calculated one from the Open Quantum Materials Database"}, "values": {"mean_charges_e": {"Sr": 1.62, "Eu": 2.02, "Ru": 2.14, "O": -1.23}, "mean_basin_volumes_Å3": {"Sr": 16.6, "Eu": 14.5, "Ru": 9.8, "O": 13.8}}, "ground_state": {"method": "r²SCAN", "program": "our DFT code", "energy_above_hull_meV_per_atom": 0, "magnetic_order": "antiferromagnetic"}, "notes_on_the_results": {"notes": ["The remaining notes are on the crystal's structure and ground state.", "Its Eu has a moment of about 6 μB, which marks it as trivalent, or nearly so. The real trivalent ion has no moment in its ground state, since its orbital moment, which is left out here, cancels its spin. r²SCAN also puts its one empty majority-spin 4f level at or just above the Fermi level, which closes any real gap or makes it far too narrow.", "The ground state leaves out spin–orbit coupling, which is strong on Ru, and can change or remove the moments, and with them the order and any gap."]}, "run_times": {"this_property": ["Our DFT code, r²SCAN single point with Bader charges (20 atoms, 150 k-points, spin-polarised): 2.9 min on 16 vCPUs (Intel Xeon)."]}}